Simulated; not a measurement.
{"formula": "WO(SO4)2", "space_group": "P2_1/c", "property": "Bader charges", "method": {"name": "r²SCAN+rVV10, with Bader's analysis of the density", "program": "our DFT code", "known_error": "In our tests on over 100 crystals, our DFT code's and VASP's mean charges of an element differed by 0.01 e in the median, and by about 0.3 e at most, in perchlorates, where our DFT code's match a calculation with all the electrons."}, "notes": ["Sites are numbered by element in the order of the structure's list, and are given only where an element's atoms differ by 0.05 e or more.", "A Bader charge is not an oxidation state: in a salt it's usually smaller, and in an alloy it also counts how the atoms share the space.", "Our own script averages the atoms' charges, and gives any maximum of the density on a bond between two like atoms of a non-metal or metalloid to those atoms.", "The values leave out spin–orbit coupling.", "The remaining notes are on the crystal's structure and ground state.", "In a wide-gap oxide of Ti, V, Nb, Ta, Mo or W, the gap in r²SCAN+rVV10 is typically 0 to 15% below the measured edge of absorption, by our tests.", "With spin–orbit coupling a gap in r²SCAN+rVV10 is usually too narrow, so it needn't be nearer the real one than the gap without."], "caution": "The crystal's structure or ground state is in some doubt; see the notes after the results.", "values": {"mean_charges_e": {"W": 3.04, "S": 4.03, "O": -1.23}, "charges_of_unlike_sites_e": {"O1": -1.27, "O2": -1.26, "O3": -1.3, "O4": -1.41, "O5": -1.24, "O6": -1.32, "O7": -1.26, "O8": -0.72, "O9": -1.33}, "mean_basin_volumes_Å3": {"W": 8.9, "S": 3.7, "O": 15.7}}, "structure": {"cell": {"a": 7.429, "b": 11.686, "c": 8.97, "beta": 124.24}, "sites": [["W", "4e", 0.1699, 0.1476, 0.2518], ["S", "4e", 0.0477, 0.6725, 0.0868], ["S", "4e", 0.3146, 0.5255, 0.6395], ["O", "4e", 0.0295, 0.7489, 0.7127], ["O", "4e", 0.059, 0.0683, 0.3919], ["O", "4e", 0.1152, 0.2124, 0.6032], ["O", "4e", 0.1481, 0.5925, 0.484], ["O", "4e", 0.2535, 0.5203, 0.7778], ["O", "4e", 0.2592, 0.6577, 0.1283], ["O", "4e", 0.2733, 0.1023, 0.0912], ["O", "4e", 0.4043, 0.1962, 0.4315], ["O", "4e", 0.4703, 0.0621, 0.7884]], "relaxed_in": "r²SCAN+rVV10", "starting_structure": "a measured one from the Crystallography Open Database"}, "ground_state": {"method": "r²SCAN+rVV10", "program": "our DFT code", "energy_above_hull_meV_per_atom": 0, "magnetic_order": "none"}, "notes_on_the_results": {"notes": ["The remaining notes are on the crystal's structure and ground state.", "The ground state's band edges weren't searched for again with spin–orbit coupling, so its gap with that may be too wide."]}, "run_times": {"this_property": ["Our DFT code, r²SCAN+rVV10 single point with Bader charges (48 atoms, 60 k-points): 61 s on 16 vCPUs (AMD EPYC)."]}}